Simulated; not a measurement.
{"formula": "EuInN", "space_group": "P4/nmm", "property": "band gap", "method": {"name": "HSE06, without phonons or spin–orbit coupling", "program": "dft", "known_error": "In our tests HSE06 left no gap in two magnets that are measured to have one of about 1 eV or more."}, "notes": ["The calculation keeps the crystal's symmetry, so it could miss a gap that needs orbitals or charges to order, or atoms to pair.", "The remaining notes are on the crystal's structure and ground state.", "r²SCAN puts Eu's filled 4f levels too high, which narrows the gap of a compound of divalent Eu or closes it, and its volume can be 5% too small. It also binds trivalent Eu too weakly, by about 0.6 eV for each Eu atom beyond its usual error, in our test against measurement.", "r²SCAN can choose the wrong magnetic order in a metal."], "values": {"band_gap_eV": 0.0}, "structure": {"origin_choice": 2, "cell": {"a": 3.798, "c": 7.992}, "sites": [["Eu", "2c", 0.25, 0.25, 0.1468], ["In", "2c", 0.25, 0.25, 0.5812], ["N", "2c", 0.25, 0.25, 0.849]], "relaxed_in": "r²SCAN", "starting_structure": "a calculated one, made by putting other elements into a structure from the Materials Project or the Crystallography Open Database and relaxing it with the learned potential PET-OMat"}, "ground_state": {"method": "r²SCAN", "program": "dft", "energy_above_hull_meV_per_atom": 0, "band_gap_eV": 0.0, "magnetic_order": "ferromagnetic"}, "notes_on_the_results": {"notes": ["Neither spin has a gap at the Fermi level in HSE06."]}, "run_times": {"this_property": ["HSE06 single point with band energies, 2 runs (6 atoms, 128 k-points, bands at 4 k-points, spin-polarised): 2.4 to 2.8 min each on 16 vCPUs (AMD EPYC).", "PBEsol+U single point (6 atoms, 32 k-points, spin-polarised): 4 s on 4 vCPUs (AMD EPYC).", "PBEsol+U search for the lowest filling of the orbitals (6 atoms, 32 k-points, spin-polarised, light settings): 5 s on 4 vCPUs (Intel Xeon 6975P-C).", "PBEsol+U single point (6 atoms, 32 k-points, spin-polarised): 3 s on 4 vCPUs (Intel Xeon 6975P-C).", "Together these used 84 vCPU-minutes."]}}